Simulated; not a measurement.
{"formula": "BaCu2F8", "space_group": "I422", "property": "refractive index and optical absorption", "method": {"name": "r²SCAN by independent particles, moved to HSE06's gap, without excitons, local fields, phonons or spin–orbit coupling", "program": "dft"}, "notes": ["The onsets share the error of HSE06's gap. In our one test on a compound with trivalent Cu, Ag or Au, the mixed-valent AgO, HSE06's gap was a few tenths of an eV narrower than the measured one, though it often overstates other metals' gaps between d levels.", "Coordinates of k are in the reciprocal axes of the conventional cell.", "The remaining notes are on the crystal's structure and ground state.", "In our tests on oxides and fluorides of Cu or Ag that is beyond divalent, the gap in r²SCAN was typically 45 to 65% narrower than HSE06's, which may itself be too wide."], "caution": "Some of these results are doubtful; see the notes after them.", "values": {"refractive_index_at_long_wavelengths": 1.57, "electronic_permittivity": 2.47, "refractive_index_at_589_nm": 1.6, "refractive_index_at_589_nm_by_polarisation": {"across c": 1.55, "along c": 1.7}, "birefringence_at_long_wavelengths": 0.13, "birefringence_at_589_nm": 0.145, "abbe_number": 25, "onset_of_direct_absorption_at_1_per_μm_eV": 4.15, "onset_above_band_gap_eV": 0.08, "onset_of_direct_absorption_at_10_per_μm_eV": 4.27, "direct_absorption_at_589_nm_per_μm": 0, "efficiency_of_an_ideal_solar_cell_0.5_μm_thick_by_direct_absorption_percent": 0.0}, "structure": {"cell": {"a": 5.521, "c": 11.716}, "sites": [["Ba", "2a", 0, 0, 0], ["Cu", "4d", 0, 0.5, 0.25], ["F", "16k", 0.1582, 0.3388, 0.855]], "relaxed_in": "r²SCAN", "starting_structure": "a calculated one, made by putting other elements into a structure from the Materials Project or the Crystallography Open Database and relaxing it with the learned potential PET-OMat"}, "ground_state": {"method": "r²SCAN", "program": "dft", "energy_above_hull_meV_per_atom": 90, "magnetic_order": "none"}, "notes_on_the_results": {"notes": ["The shift to HSE06's gap, of 2.10 eV, is probably set by d or f levels. It would then be false for the other transitions, and this spectrum far from the real one.", "Every transition is moved up by 2.10 eV, which makes the least direct gap 4.13 eV, as in HSE06. The band gap in HSE06 is 4.07 eV, and without phonons nothing is absorbed between the two.", "The transition across r²SCAN's least direct gap, at a point near k = (0, 0, 0.83), is forbidden or nearly so: its Kane energy 2|p|²/m is under 0.01 eV. The first transition at that point whose mean Kane energy is 1 eV or more lies 2.57 eV higher.", "The polarisations' onsets lie close together: their spread, from where one reaches 1 per μm to where all do, is 0.01 eV.", "Up to 11 eV, the mean ε₂, smoothed by 0.1 eV, has peaks of 0.71 at 4.3 eV, 2.4 at 5.4 eV and 6.8 at 7.0 eV.", "The shift exceeds the gap that it corrects, so the strength of the absorption near the edge is uncertain.", "If this gap lies between the filled and the empty d levels of Cu, HSE06 may overstate it, since in pyrite it sets such levels over 1 eV farther apart than GW does (Zhang and Jiang, 2021, Front. Chem. 9, 747972). The onsets would then be too high, and the index too low.", "In hindsight, the test on AgO probably shows no error of HSE06's.", "The remaining notes are on the crystal's structure and ground state.", "Another structure of this formula, one built by analogy with a form of BaAu₂F₈, in space group I-4, lies 27 meV per atom below the crystal."], "on_the_method": {"known_error": "In our test on pyrite, in which so large a shift was set by d levels, this method put the edge of absorption over 1 eV too high."}}, "run_times": {"this_property": ["HSE06 single point with band energies (11 atoms, 75 k-points, bands at 6 k-points): 23 s on 16 vCPUs (AMD EPYC).", "r²SCAN single point with independent-particle optics (11 atoms, 5×5×5 k-mesh, 94 bands, k·p interpolation between the k-points): 27 s on 4 vCPUs (AMD EPYC).", "r²SCAN single point with independent-particle optics (11 atoms, 5×5×5 k-mesh, 1 k-point for the optics, 22 empty bands): 14 s on 4 vCPUs (AMD EPYC).", "Together these used 8.9 vCPU-minutes."]}}